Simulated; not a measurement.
{"formula": "VP2O7", "space_group": "P2_1/c", "property": "electric field gradients and quadrupole couplings", "method": {"name": "r²SCAN+U (U = 1 eV on V)", "program": "dft", "known_error": "In our tests on 74 crystals, none a known magnet or with a U, 83 quadrupole couplings lay typically 10% from the measured ones, but small ones can be far off, and in four salts with nearly degenerate d orbitals Fe's Mössbauer splittings were mostly 1.6 to 3 times too large."}, "notes": ["The gradients are for atoms at rest. Vzz is the tensor's principal value of largest size. A coupling is the size of eQVzz/h, for the isotope's tabulated quadrupole moment Q (Stone, IAEA, INDC(NDS)-0833, 2021). A site's number counts its element's sites in the structure's order.", "The gradients are those of the magnetic state, whose order, uneven filling of the orbitals or slight distortion can give a site a gradient or an asymmetry that the structure's symmetry forbids. Where it makes a site's atoms differ, the largest is given. An NQR line leaves out the hyperfine field of that order, which would split it.", "The remaining notes are on the crystal's structure and ground state.", "r²SCAN+U can choose the wrong magnetic order, or give one to a crystal that really has none.", "A U can give moments to a compound with one d electron that really has none, as it does the metal SrVO₃, and VO₂, whose ions really pair."], "caution": "Some of these results are doubtful; see the notes after them.", "structure": {"cell": {"a": 7.163, "b": 7.968, "c": 9.375, "beta": 110.47}, "sites": [["V", "4e", 0.2236, 0.0093, 0.2544], ["P", "4e", 0.1752, 0.7036, 0.4528], ["P", "4e", 0.4271, 0.2397, 0.5557], ["O", "4e", 0.0344, 0.5816, 0.3388], ["O", "4e", 0.1404, 0.6161, 0.8986], ["O", "4e", 0.169, 0.6817, 0.6109], ["O", "4e", 0.301, 0.1914, 0.3947], ["O", "4e", 0.3138, 0.1424, 0.12], ["O", "4e", 0.3899, 0.6512, 0.4534], ["O", "4e", 0.4845, 0.5868, 0.8456]], "relaxed_in": "r²SCAN+U (U = 1 eV on V)", "starting_structure": "a calculated one from the Materials Project"}, "values": {"sites": {"V": {"Vzz_1e21_V_per_m2": 8.44, "asymmetry": 0.44, "Vzz_axis": "at 23° to its shortest bond (to O)", "isotope": "51V", "quadrupole_coupling_size_MHz": 10.6, "highest_NQR_line_MHz": 2.23}, "P1": {"Vzz_1e21_V_per_m2": 4.66, "asymmetry": 0.85}, "P2": {"Vzz_1e21_V_per_m2": 4.8, "asymmetry": 0.18}, "O1": {"Vzz_1e21_V_per_m2": 9.61, "asymmetry": 0.04, "isotope": "17O", "quadrupole_coupling_size_MHz": 5.95, "highest_NQR_line_MHz": 1.78}, "O2": {"Vzz_1e21_V_per_m2": 9.23, "asymmetry": 0.21, "isotope": "17O", "quadrupole_coupling_size_MHz": 5.71, "highest_NQR_line_MHz": 1.7}, "O3": {"Vzz_1e21_V_per_m2": 9.67, "asymmetry": 0.23, "isotope": "17O", "quadrupole_coupling_size_MHz": 5.99, "highest_NQR_line_MHz": 1.78}, "O4": {"Vzz_1e21_V_per_m2": 9.93, "asymmetry": 0.29, "isotope": "17O", "quadrupole_coupling_size_MHz": 6.15, "highest_NQR_line_MHz": 1.81}, "O5": {"Vzz_1e21_V_per_m2": 10.7, "asymmetry": 0.22, "isotope": "17O", "quadrupole_coupling_size_MHz": 6.6, "highest_NQR_line_MHz": 1.96}, "O6": {"Vzz_1e21_V_per_m2": 13.4, "asymmetry": 0.38, "isotope": "17O", "quadrupole_coupling_size_MHz": 8.29, "highest_NQR_line_MHz": 2.42}, "O7": {"Vzz_1e21_V_per_m2": 9.62, "asymmetry": 0.24, "isotope": "17O", "quadrupole_coupling_size_MHz": 5.96, "highest_NQR_line_MHz": 1.77}}}, "ground_state": {"method": "r²SCAN+U", "program": "dft", "energy_above_hull_meV_per_atom": 0, "magnetic_order": "ferromagnetic"}, "notes_on_the_results": {"notes": ["By Löwdin's projections, V's d orbitals hold 3.02 electrons, and dxy + dx²−y² − (dxz + dyz)/2 − dz² is +0.60, with z along the axis of Vzz. These counts move charge from anions to cations, so they compare only between sites with like neighbours, and to about 0.03 electron. A positive imbalance makes Vzz more positive, but uneven p orbitals, which aren't counted, often outweigh it.", "Where the asymmetry is near 1, Vzz's sign and axis say little.", "The remaining notes are on the crystal's structure and ground state.", "The gap depends on the magnetic order: on the k-points of the final runs in r²SCAN+U, an order with opposed spins at +0.8 meV per V has a gap about 0.3 eV wider than the given order's.", "The electrons with a U may settle in several states, and this is the lowest that a search found in this cell."]}, "run_times": {"this_property": ["r²SCAN+U single point with electric field gradients (40 atoms, 90 k-points, spin-polarised): 1.7 min on 16 vCPUs (Intel Xeon).", "r²SCAN+U single point (40 atoms, 90 k-points, spin-polarised): 1.9 min on 16 vCPUs (Intel Xeon).", "Together these used 58 vCPU-minutes."]}}